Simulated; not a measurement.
{"material": "amorphous SrTiO₃ on monolayer WS₂", "family": "amorphous insulators on monolayer channels", "design": {"channel": "WS2", "host": "Ti", "guest": "Sr", "share": 0.5, "nitrogen": 0}, "what": "one periodic stack of amorphous SrTiO₃ and monolayer WS₂, with two interfaces", "formula": "Sr23Ti23W12H8O73S24", "method": "A stack is periodic, with one perfect trigonal prismatic sheet of 12 formula units between the two faces of a film of the insulator. The film was melted and quenched alone by the learned potential PET-MAD, with every mass set to 25 u, and four hydrogens on each face, which extra anions balance (two H₂O in an oxide). Restraints kept it within 21 Å, the anions apart, and each hydrogen on an anion near its face. That potential, with D3's dispersion, laid the sheet on the film and set the stack's height. Then r²SCAN+rVV10 relaxed its atoms for up to about eight steps at Γ, and r²SCAN at one other k-point lined up the sheet and the film's middle by the potentials at their atoms. The insulator's edges are medians over 6 cells of the glass alone, which PET-MAD quenched and r²SCAN relaxed. They are from PBE0 with 1/ε∞ of exact exchange, in one snapshot of PET-MAD's zero-point and 300 K vibrations. The sheet is cut from the 2H crystal, as r²SCAN+rVV10 relaxes that. Its edges are the free sheet's in HSE06, each moved as spin–orbit coupling moves r²SCAN's. The code is our DFT code, but for the crystal, the spin–orbit shifts and the glass's ε∞, which are VASP's.", "check_against_measurements": {"summary": "This method failed its check, against 20 barriers for holes by photoemission on MoS₂ and WS₂ of one or more layers. A change of insulator was 1.31 eV off (root mean square), where 0.5 was allowed and predicting no change gives 1.28. The values were 1.0 eV off, and the worst, one each of TiO₂ and ZnO, 2.5 eV. Three changes of channel on silica were 0.95 eV off, against 0.57. Six conduction edges by internal photoemission were from 0.4 eV too low to 1.4 eV too high. These figures are from before hydrogen was tethered to the anions in the melt. The channel's gap, which the barrier for electrons subtracts, is unchecked, as are the density, the permittivity and the bonds.", "properties": {}}, "caveats": ["The barriers rest on the dipoles of the film's faces, which the potential and the assumed amount of hydrogen set, and the standard errors leave that out. The potential feels no long-range field, and nothing keeps a film unpolarised. So a stack's barriers are for the film's middle, between faces whose own can differ by 2 eV. An insulator that is grown on a sheet may meet it quite differently, and its screening of the sheet's gap isn't included.", "A stack has a gap if r²SCAN gives it over 0.3 eV at its one k-point. The others are averaged in, and the mean is unsound if they are the majority.", "By our own rule, a cell is partly crystallised if its cations' strongest Bragg peak is over half a perfect crystal's. Glassy ones have 0.15 to 0.4 of it, and some lie between.", "The hybrid's gaps of these glasses can miss those of real films by about 2 eV either way. Silica's is 9.9 eV against a measured 8.9 (Afanas'ev and Stesmans, 2000).", "The quick quench leaves defects in some films, such as molecules of water, or silicon with under four anions."], "this_stack": {"electron_barrier_ev": 3.175, "hole_barrier_ev": 0.483, "r2scan_gap_at_one_k_point_ev": 1.051}, "mean_of_all_stacks": {"electron_barrier_ev": 2.744, "hole_barrier_ev": 0.913, "percent_with_a_gap": 100.0}, "partly_crystallised": false, "strongest_bragg_peak_of_the_cations": 0.219, "closest_pair_across_without_hydrogen": {"atoms": "S–O", "angstrom": 2.74}, "hydrogens_on_no_anion": 0, "oxygens_with_two_or_more_hydrogens": 1, "quench_ps": 15.0, "structure_from_learned_potential": {"lattice_angstrom": [[10.97, 0.0, 0.0], [-5.485, 9.5, 0.0], [0.0, 0.0, 24.807]], "sites_fractional": [["W", 0.1464, 0.6479, 0.0464], ["S", 0.8117, 0.3142, 0.9847], ["S", 0.8123, 0.3153, 0.111], ["W", 0.3128, 0.9825, 0.0461], ["S", 0.9781, 0.6468, 0.9839], ["S", 0.9812, 0.6479, 0.1083], ["W", 0.1448, 0.1474, 0.0474], ["S", 0.8112, 0.814, 0.9848], ["S", 0.8127, 0.8147, 0.1104], ["W", 0.3102, 0.4797, 0.0481], ["S", 0.978, 0.1473, 0.9847], ["S", 0.979, 0.1481, 0.111], ["W", 0.479, 0.8151, 0.0479], ["S", 0.1427, 0.4788, 0.9854], ["S", 0.1445, 0.482, 0.1103], ["W", 0.4785, 0.3142, 0.0474], ["S", 0.1444, 0.981, 0.9836], ["S", 0.1453, 0.9801, 0.1099], ["W", 0.6459, 0.6473, 0.0482], ["S", 0.3114, 0.3145, 0.9846], ["S", 0.3111, 0.3138, 0.1106], ["W", 0.8122, 0.9814, 0.0481], ["S", 0.4789, 0.6469, 0.986], ["S", 0.4774, 0.6473, 0.1103], ["W", 0.6456, 0.1479, 0.0479], ["S", 0.3136, 0.8144, 0.9836], ["S", 0.3116, 0.8164, 0.109], ["W", 0.8116, 0.4802, 0.0475], ["S", 0.4811, 0.1496, 0.9839], ["S", 0.4781, 0.1475, 0.1101], ["W", 0.9788, 0.8145, 0.0469], ["S", 0.6458, 0.4814, 0.9847], ["S", 0.6448, 0.4804, 0.1105], ["W", 0.9775, 0.3132, 0.0479], ["S", 0.6458, 0.9811, 0.9853], ["S", 0.645, 0.9807, 0.1111], ["Sr", 0.9219, 0.5991, 0.3578], ["O", 0.005, 0.4907, 0.4328], ["O", 0.5, 0.4704, 0.5191], ["Sr", 0.0116, 0.1938, 0.4997], ["Sr", 0.5382, 0.5358, 0.3614], ["Ti", 0.9535, 0.5644, 0.6088], ["Sr", 0.8195, 0.8296, 0.2523], ["O", 0.419, 0.4682, 0.2316], ["Ti", 0.9595, 0.5475, 0.8124], ["Ti", 0.4174, 0.3653, 0.7821], ["O", 0.9769, 0.7327, 0.6309], ["Sr", 0.6127, 0.1422, 0.8021], ["O", 0.488, 0.2862, 0.3952], ["O", 0.2352, 0.426, 0.516], ["Ti", 0.0994, 0.9652, 0.4795], ["O", 0.0727, 0.3697, 0.7134], ["Ti", 0.6635, 0.013, 0.6781], ["O", 0.2835, 0.6655, 0.2062], ["Ti", 0.1811, 0.8167, 0.655], ["O", 0.8341, 0.5864, 0.848], ["O", 0.6532, 0.3037, 0.231], ["O", 0.7415, 0.793, 0.8173], ["Ti", 0.8113, 0.9836, 0.7872], ["O", 0.8567, 0.1801, 0.7751], ["Sr", 0.4534, 0.6773, 0.7049], ["O", 0.0819, 0.0273, 0.5461], ["O", 0.2864, 0.944, 0.606], ["Sr", 0.3077, 0.2463, 0.5522], ["O", 0.3301, 0.6776, 0.5379], ["Ti", 0.7183, 0.6221, 0.8066], ["O", 0.7107, 0.8389, 0.3491], ["O", 0.6565, 0.1815, 0.7036], ["Ti", 0.7852, 0.5045, 0.2428], ["O", 0.2814, 0.3386, 0.3589], ["O", 0.3623, 0.9788, 0.7978], ["O", 0.6374, 0.9289, 0.7455], ["Sr", 0.6843, 0.8974, 0.4476], ["O", 0.0939, 0.7198, 0.7861], ["O", 0.5273, 0.9491, 0.5151], ["Ti", 0.5689, 0.8696, 0.325], ["O", 0.0236, 0.8284, 0.3035], ["O", 0.7707, 0.2463, 0.478], ["O", 0.846, 0.1372, 0.6635], ["O", 0.3293, 0.816, 0.698], ["O", 0.3168, 0.9159, 0.2794], ["O", 0.5334, 0.5191, 0.8275], ["O", 0.6008, 0.7424, 0.5313], ["Sr", 0.6024, 0.3375, 0.4799], ["Sr", 0.9889, 0.9884, 0.6407], ["Ti", 0.4305, 0.0215, 0.5533], ["O", 0.9674, 0.059, 0.8441], ["O", 0.7976, 0.5534, 0.4444], ["Ti", 0.1925, 0.5224, 0.5718], ["Ti", 0.1989, 0.8963, 0.3331], ["Sr", 0.1222, 0.7483, 0.2217], ["Ti", 0.3005, 0.1976, 0.3908], ["O", 0.8164, 0.5275, 0.553], ["O", 0.0158, 0.493, 0.5455], ["O", 0.062, 0.7628, 0.4873], ["Sr", 0.1053, 0.3123, 0.8073], ["Ti", 0.6242, 0.8979, 0.5697], ["O", 0.2746, 0.2256, 0.8138], ["O", 0.1905, 0.974, 0.4047], ["O", 0.5683, 0.7637, 0.2327], ["Sr", 0.9787, 0.0147, 0.3601], ["Sr", 0.2085, 0.512, 0.3763], ["O", 0.2741, 0.5035, 0.8776], ["O", 0.338, 0.4245, 0.7331], ["O", 0.9463, 0.5098, 0.2624], ["O", 0.413, 0.6719, 0.3188], ["O", 0.5909, 0.4036, 0.6532], ["O", 0.1699, 0.444, 0.2746], ["O", 0.1791, 0.7326, 0.3644], ["O", 0.7934, 0.028, 0.5505], ["O", 0.537, 0.3043, 0.7562], ["O", 0.1403, 0.6267, 0.6288], ["O", 0.6441, 0.0197, 0.2814], ["Ti", 0.4227, 0.5815, 0.5027], ["Ti", 0.2882, 0.8071, 0.7706], ["Sr", 0.5291, 0.1465, 0.3185], ["O", 0.6742, 0.9905, 0.8552], ["O", 0.6561, 0.8438, 0.6409], ["O", 0.5618, 0.0065, 0.6164], ["Sr", 0.5128, 0.7314, 0.8638], ["Ti", 0.6937, 0.4112, 0.7068], ["O", 0.3331, 0.5186, 0.6271], ["Sr", 0.1191, 0.9723, 0.7954], ["Sr", 0.2149, 0.2398, 0.2612], ["O", 0.7214, 0.5595, 0.2987], ["O", 0.9505, 0.2081, 0.4], ["Ti", 0.8841, 0.2876, 0.714], ["Sr", 0.4094, 0.139, 0.6736], ["O", 0.78, 0.3147, 0.3542], ["Ti", 0.8635, 0.3056, 0.4151], ["O", 0.8448, 0.4112, 0.7622], ["O", 0.4395, 0.6312, 0.4337], ["O", 0.206, 0.1761, 0.4577], ["O", 0.8519, 0.419, 0.6579], ["Sr", 0.8678, 0.233, 0.2743], ["Ti", 0.2023, 0.3569, 0.6613], ["Sr", 0.6618, 0.6045, 0.5916], ["O", 0.0822, 0.3243, 0.6044], ["O", 0.3211, 0.0243, 0.5012], ["O", 0.2297, 0.2103, 0.6511], ["Ti", 0.9383, 0.5783, 0.4875], ["O", 0.9349, 0.9407, 0.4534], ["O", 0.5252, 0.2067, 0.568], ["O", 0.0361, 0.4736, 0.8516], ["O", 0.8477, 0.6527, 0.2003], ["O", 0.3606, 0.7047, 0.7937], ["O", 0.7334, 0.5867, 0.7359], ["O", 0.9296, 0.9824, 0.7415], ["O", 0.5268, 0.9383, 0.3832], ["Sr", 0.312, 0.8288, 0.4482], ["Ti", 0.3702, 0.6119, 0.2483], ["Sr", 0.7761, 0.2438, 0.5777], ["O", 0.1651, 0.9339, 0.7012], ["O", 0.2777, 0.1115, 0.3219], ["O", 0.9705, 0.0864, 0.2678], ["H", 0.614, 0.257, 0.1973], ["H", 0.5033, 0.4983, 0.2108], ["H", 0.1125, 0.4807, 0.2599], ["H", 0.5677, 0.8417, 0.2149], ["H", 0.9367, 0.04, 0.881], ["H", 0.1878, 0.5139, 0.8732], ["H", 0.7233, 0.0315, 0.8884], ["H", 0.2591, 0.4532, 0.9112]]}, "structure_after_r2scan": {"lattice_angstrom": [[10.97, 0.0, 0.0], [-5.485, 9.5, 0.0], [0.0, 0.0, 24.807]], "sites_fractional": [["W", 0.1276, 0.6252, 0.0439], ["S", 0.7933, 0.2914, 0.9816], ["S", 0.7937, 0.2919, 0.1085], ["W", 0.2938, 0.9591, 0.0434], ["S", 0.9601, 0.6245, 0.9808], ["S", 0.9627, 0.6251, 0.1071], ["W", 0.1263, 0.1245, 0.0446], ["S", 0.7926, 0.7912, 0.9817], ["S", 0.7951, 0.7922, 0.1086], ["W", 0.2924, 0.4574, 0.0453], ["S", 0.9587, 0.1242, 0.982], ["S", 0.9605, 0.1249, 0.1085], ["W", 0.4599, 0.7919, 0.0457], ["S", 0.1247, 0.4561, 0.9823], ["S", 0.1262, 0.4588, 0.1085], ["W", 0.4604, 0.2924, 0.0446], ["S", 0.1258, 0.9582, 0.9808], ["S", 0.1274, 0.9576, 0.1077], ["W", 0.6278, 0.6251, 0.0459], ["S", 0.2931, 0.2915, 0.9814], ["S", 0.2926, 0.2903, 0.1082], ["W", 0.793, 0.9576, 0.0455], ["S", 0.4617, 0.6253, 0.9832], ["S", 0.4588, 0.6242, 0.1084], ["W", 0.6268, 0.1253, 0.0452], ["S", 0.2951, 0.7918, 0.9806], ["S", 0.2927, 0.794, 0.107], ["W", 0.7942, 0.4587, 0.0449], ["S", 0.4619, 0.1268, 0.981], ["S", 0.4591, 0.1248, 0.1078], ["W", 0.9602, 0.791, 0.0444], ["S", 0.6277, 0.4596, 0.9818], ["S", 0.6271, 0.4576, 0.1086], ["W", 0.9595, 0.2912, 0.0452], ["S", 0.6264, 0.9577, 0.9827], ["S", 0.6266, 0.9586, 0.109], ["Sr", 0.9238, 0.5947, 0.3577], ["O", 0.0088, 0.4848, 0.4322], ["O", 0.508, 0.4832, 0.5181], ["Sr", 0.0197, 0.2041, 0.5028], ["Sr", 0.5487, 0.544, 0.3679], ["Ti", 0.9615, 0.5734, 0.6085], ["Sr", 0.8141, 0.825, 0.2566], ["O", 0.4093, 0.4614, 0.224], ["Ti", 0.9673, 0.5562, 0.8149], ["Ti", 0.4308, 0.3794, 0.7834], ["O", 0.9828, 0.7413, 0.6307], ["Sr", 0.6223, 0.1531, 0.8016], ["O", 0.4905, 0.29, 0.3969], ["O", 0.2438, 0.4353, 0.5158], ["Ti", 0.1013, 0.9678, 0.4824], ["O", 0.0817, 0.3772, 0.7127], ["Ti", 0.6738, 0.0224, 0.6785], ["O", 0.2798, 0.664, 0.2036], ["Ti", 0.1858, 0.8242, 0.6557], ["O", 0.8425, 0.5949, 0.8511], ["O", 0.6505, 0.298, 0.2331], ["O", 0.7579, 0.809, 0.8198], ["Ti", 0.8243, 0.9989, 0.7874], ["O", 0.8674, 0.1934, 0.7761], ["Sr", 0.4638, 0.6874, 0.7049], ["O", 0.0873, 0.0348, 0.5484], ["O", 0.2914, 0.9547, 0.6078], ["Sr", 0.3136, 0.2566, 0.5533], ["O", 0.3334, 0.6858, 0.537], ["Ti", 0.7315, 0.6368, 0.809], ["O", 0.7087, 0.8381, 0.3517], ["O", 0.6681, 0.191, 0.7044], ["Ti", 0.7793, 0.5011, 0.2435], ["O", 0.2858, 0.3446, 0.361], ["O", 0.3721, 0.9899, 0.7973], ["O", 0.6497, 0.9387, 0.7466], ["Sr", 0.6988, 0.9288, 0.4496], ["O", 0.1016, 0.7292, 0.7893], ["O", 0.5308, 0.9595, 0.5163], ["Ti", 0.5666, 0.8688, 0.3288], ["O", 0.0214, 0.8262, 0.3055], ["O", 0.7674, 0.2528, 0.4795], ["O", 0.8558, 0.1482, 0.6634], ["O", 0.3338, 0.8199, 0.6977], ["O", 0.3117, 0.9181, 0.2792], ["O", 0.5453, 0.535, 0.8288], ["O", 0.6058, 0.7557, 0.53], ["Sr", 0.6054, 0.3449, 0.4814], ["Sr", 0.9995, 0.0008, 0.6423], ["Ti", 0.4337, 0.0305, 0.5547], ["O", 0.9811, 0.0759, 0.8447], ["O", 0.8035, 0.5529, 0.4434], ["Ti", 0.2006, 0.5293, 0.5721], ["Ti", 0.1977, 0.8981, 0.3348], ["Sr", 0.1185, 0.7442, 0.2251], ["Ti", 0.3022, 0.2014, 0.3928], ["O", 0.8215, 0.5295, 0.5526], ["O", 0.0204, 0.4936, 0.5464], ["O", 0.0647, 0.7622, 0.4893], ["Sr", 0.1181, 0.3254, 0.8056], ["Ti", 0.6292, 0.9084, 0.5704], ["O", 0.2886, 0.2398, 0.8159], ["O", 0.1903, 0.9756, 0.4064], ["O", 0.569, 0.7502, 0.2218], ["Sr", 0.9784, 0.0095, 0.3638], ["Sr", 0.2175, 0.5232, 0.3753], ["O", 0.2851, 0.5199, 0.8769], ["O", 0.3493, 0.4363, 0.7347], ["O", 0.9416, 0.5075, 0.262], ["O", 0.4192, 0.6768, 0.3146], ["O", 0.607, 0.4256, 0.6543], ["O", 0.1733, 0.448, 0.2742], ["O", 0.1816, 0.7354, 0.3653], ["O", 0.7972, 0.0398, 0.5506], ["O", 0.5492, 0.318, 0.7562], ["O", 0.1471, 0.6355, 0.628], ["O", 0.6377, 0.0064, 0.2796], ["Ti", 0.4289, 0.5937, 0.502], ["Ti", 0.2942, 0.8171, 0.7701], ["Sr", 0.5275, 0.1452, 0.3207], ["O", 0.6873, 0.0057, 0.8567], ["O", 0.6649, 0.8541, 0.641], ["O", 0.5678, 0.0162, 0.6181], ["Sr", 0.5245, 0.7475, 0.8608], ["Ti", 0.7074, 0.4296, 0.7081], ["O", 0.3405, 0.5297, 0.6277], ["Sr", 0.1308, 0.9856, 0.7962], ["Sr", 0.2153, 0.2438, 0.2659], ["O", 0.7194, 0.5595, 0.2996], ["O", 0.9249, 0.1817, 0.4065], ["Ti", 0.8922, 0.298, 0.7138], ["Sr", 0.4208, 0.1498, 0.6748], ["O", 0.7807, 0.3103, 0.3542], ["Ti", 0.8607, 0.3018, 0.4166], ["O", 0.857, 0.4246, 0.7631], ["O", 0.4397, 0.6413, 0.4327], ["O", 0.2053, 0.1781, 0.4588], ["O", 0.8617, 0.4306, 0.6592], ["Sr", 0.8615, 0.2259, 0.2754], ["Ti", 0.2119, 0.3657, 0.6617], ["Sr", 0.6769, 0.6212, 0.5886], ["O", 0.0949, 0.3279, 0.6037], ["O", 0.3228, 0.0299, 0.5026], ["O", 0.2425, 0.2203, 0.6532], ["Ti", 0.9431, 0.577, 0.4877], ["O", 0.9357, 0.9378, 0.4569], ["O", 0.5268, 0.2161, 0.5701], ["O", 0.0446, 0.4814, 0.8544], ["O", 0.8389, 0.6476, 0.1995], ["O", 0.3695, 0.7166, 0.7929], ["O", 0.7489, 0.6041, 0.7387], ["O", 0.9453, 0.0005, 0.7422], ["O", 0.5268, 0.9477, 0.3841], ["Sr", 0.3148, 0.8337, 0.4505], ["Ti", 0.3722, 0.6123, 0.2441], ["Sr", 0.7765, 0.2537, 0.5788], ["O", 0.1727, 0.9398, 0.7035], ["O", 0.2786, 0.114, 0.3241], ["O", 0.9693, 0.0845, 0.2709], ["H", 0.6014, 0.2467, 0.2014], ["H", 0.5029, 0.5001, 0.2096], ["H", 0.1114, 0.4792, 0.2594], ["H", 0.5757, 0.842, 0.2199], ["H", 0.9469, 0.0533, 0.8811], ["H", 0.1923, 0.5214, 0.8741], ["H", 0.7474, 0.0572, 0.8864], ["H", 0.2748, 0.4583, 0.9065]]}, "definitions": "The barrier for holes is the channel's valence edge less the insulator's, and that for electrons is the insulator's conduction edge less the channel's. By our own rule, the glass's valence edge passes over one filled level for every 20 anions, which in oxides usually puts it 0.2 to 0.7 eV under the highest, and with nitrogen can put it further. Its conduction edge passes over up to as many empty levels that are spread over fewer than ten atoms.", "run_times": ["r²SCAN and HSE06 on the channel in our DFT code, 2 runs (3 to 12 atoms): 22 to 28 s each on 16 vCPUs (AMD EPYC, Intel Xeon).", "melt, quench and vibrations of the glass with PET-MAD, 6 runs (105 atoms): 3,037 to 3,179 s each on 4 vCPUs (AMD EPYC).", "r²SCAN relaxation of the glass in our DFT code, 6 runs (105 atoms): 158 to 1,038 s each on 16 vCPUs (AMD EPYC, Intel Xeon).", "levels of the glass in our DFT code, once with HSE06 and twice with dielectric-dependent PBE0, 6 runs (105 atoms): 430 to 1,844 s each on 16 vCPUs (AMD EPYC, Intel Xeon).", "melt and quench of the film with PET-MAD, 16 runs (127 atoms): 1,414 to 2,764 s each on 4 vCPUs (AMD EPYC, Intel Xeon).", "relaxation of the sheet on the film with PET-MAD and D3, 16 runs (163 atoms): 468 to 763 s each on 4 vCPUs (AMD EPYC).", "r²SCAN+rVV10 relaxation of the stack in our DFT code, 16 runs (163 atoms): 71 to 188 s each on 16 vCPUs (AMD EPYC, Intel Xeon)."]}